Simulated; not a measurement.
{"formula": "Sr2MgWN4", "space_group": "Pmmn", "property": "Seebeck coefficient against doping and temperature", "of": {"carriers": "holes"}, "method": {"name": "Boltzmann equation at a constant relaxation time, on HSE06's bands with spin–orbit coupling, as our own script fitted them to its levels and r²SCAN's", "program": "The DFT code and BoltzTraP2 26.3.1", "known_error": "In our only tests with gaps over 1 eV in r²SCAN, on three oxides and TiCoSb, whose gaps reach 2.2 eV, it fell short of all 14 measured coefficients, typically by a third."}, "notes": ["BoltzTraP2 interpolated the bands from 199 k-points that symmetry leaves distinct, and misses further points near the edges by about 2 meV.", "Each mass is that of one parabolic band with as many holes and the same conductivity or Seebeck coefficient.", "The values without an axis are for grains of all orientations side by side.", "While one sign of carrier conducts, the coefficient depends on how the relaxation time changes with energy, and not on its length. The second set of values has scattering in proportion to the density of states, which in doped crystals missed measurements by more, nearly always falling short, and sometimes had the wrong sign.", "Doping only moves the Fermi level in the static crystal's bands, which is crude at 10²¹ per cm³. Phonon drag and polarons are left out, and whether the crystal can be so doped or so heated isn't calculated.", "The remaining notes are on the crystal's structure and ground state.", "The gap in r²SCAN is typically 20 to 30% too narrow, by our tests."], "caution": "Some of these results are doubtful; see the notes after them.", "structure": {"origin_choice": 2, "cell": {"a": 5.935, "b": 7.112, "c": 6.16}, "sites": [["Sr", "4e", 0.25, 0.0019, 0.238], ["Mg", "2a", 0.25, 0.25, 0.7872], ["W", "2b", 0.25, 0.75, 0.7982], ["N", "4e", 0.25, 0.5219, 0.6443], ["N", "4f", 0.5047, 0.25, 0.0143]], "relaxed_in": "r²SCAN", "starting_structure": "a calculated one from the Alexandria database"}, "values": {"net_doping_per_cm3": [1e+18, 1e+19, 1e+20, 1e+21], "seebeck_coefficient_microvolt_per_K": {"300 K": [618, 423, 246, 112], "600 K": [752, 554, 359, 180], "900 K": [806, 608, 410, 219]}, "seebeck_coefficient_with_scattering_by_density_of_states_microvolt_per_K": {"300 K": [496, 300, 118, 41], "600 K": [636, 438, 246, 100], "900 K": [716, 518, 323, 151]}, "seebeck_coefficient_by_axis_microvolt_per_K": {"a": {"300 K": [610, 414, 236, 102], "600 K": [740, 542, 347, 170], "900 K": [796, 598, 400, 210]}, "b": {"300 K": [613, 418, 242, 115], "600 K": [759, 561, 367, 191], "900 K": [816, 618, 421, 230]}, "c": {"300 K": [668, 472, 293, 136], "600 K": [782, 583, 386, 196], "900 K": [821, 622, 424, 228]}}, "conductivity_over_relaxation_time_1e18_per_ohm_m_s": {"300 K": [0.021, 0.21, 1.9, 14], "600 K": [0.014, 0.14, 1.4, 13], "900 K": [0.012, 0.12, 1.2, 11]}, "conductivity_over_relaxation_time_by_axis_1e18_per_ohm_m_s": {"a": {"300 K": [0.04, 0.39, 3.6, 25], "600 K": [0.025, 0.25, 2.5, 21], "900 K": [0.02, 0.2, 2.0, 18]}, "b": {"300 K": [0.014, 0.14, 1.3, 9.2], "600 K": [0.0098, 0.098, 0.96, 8.7], "900 K": [0.0085, 0.085, 0.85, 8.1]}, "c": {"300 K": [0.0085, 0.085, 0.86, 8.6], "600 K": [0.0083, 0.083, 0.83, 8.1], "900 K": [0.0076, 0.076, 0.76, 7.4]}}, "fermi_level_below_the_valence_band_top_eV": {"300 K": [-0.11, -0.05, 0.02, 0.1], "600 K": [-0.31, -0.19, -0.07, 0.07], "900 K": [-0.53, -0.35, -0.17, 0.03]}, "conductivity_mass_in_electron_masses": {"300 K": [1.4, 1.4, 1.5, 2.0], "600 K": [2.0, 2.0, 2.0, 2.2], "900 K": [2.3, 2.4, 2.4, 2.5]}, "seebeck_mass_in_electron_masses": {"300 K": [2.6, 2.7, 3.0, 4.1], "600 K": [3.7, 3.7, 3.8, 4.0], "900 K": [3.8, 3.8, 3.8, 3.8]}, "highest_power_factor_over_relaxation_time_1e10_W_per_m_K2_s": {"300 K": 18, "600 K": 41, "900 K": 53}, "doping_at_that_power_factor_per_cm3": {"300 K": 7e+20, "600 K": 1e+21, "900 K": 1e+21}, "seebeck_coefficient_at_that_power_factor_microvolt_per_K": {"300 K": 134, "600 K": 180, "900 K": 219}, "gap_of_these_bands_eV": 2.69}, "ground_state": {"method": "r²SCAN", "program": "dft", "energy_above_hull_meV_per_atom": 40, "magnetic_order": "none"}, "notes_on_the_results": {"notes": ["The bands are r²SCAN's, corrected by a fit to HSE06's own levels at 38 k-points. Near the edges the fit misses a point that is left out of it by about 7 meV, on average.", "The bands have a gap of 2.69 eV, against a gap of 2.08 eV in r²SCAN with spin–orbit coupling.", "Within 0.3 eV of their top, the valence bands have maxima at Γ (one valley), at the zone-boundary point k = (0, 0, 0.5) (one valley, 0.06 eV lower), at the zone-boundary point k = (0, 0.5, 0.5) (one valley, 0.07 eV lower), at a point near k = (0.02, 0.23, 0.5) (2 valleys, 0.18 eV lower) and further off at other points. Here k is in the reciprocal axes of the conventional cell. Valleys with a barrier of under 15 meV between them count as one.", "The highest power factor is sought among the dopings of 10¹⁷ to 10²¹ per cm³ that give the coefficient the carriers' own sign, and leave the Fermi level within 0.5 eV of the gap. At 600 and 900 K it is still rising at one of those limits.", "The remaining notes are on the crystal's structure and ground state.", "The crystal's relaxation began in space group Pmn2_1 with 16 atoms in the primitive cell, and ended within 0.03 Å of the higher symmetry of space group Pmmn."]}, "run_times": {"this_property": ["r²SCAN+SOC single point with band energies, 7 runs (16 atoms, 36 k-points): from 19 s (bands at 23 k-points) to 80 s (bands at 70 k-points) on 16 vCPUs (Intel Xeon), summing to 5.4 min.", "Gaussian-process model of a hybrid's correction to the bands, 3 runs: 1 to 2 s each on 4 vCPUs (AMD EPYC), summing to 5 s.", "HSE06+SOC single point with band energies, 3 runs (16 atoms, 3×3×3 k-mesh, light settings): from 3.8 min to 6.0 min (both of those: bands at 9 k-points) on 16 vCPUs (Intel Xeon), summing to 14 min.", "BoltzTraP2, band interpolation and Boltzmann transport (16 atoms, 10 bands, 199 irreducible k-points): 4 s on 4 vCPUs (AMD EPYC).", "BoltzTraP2, band interpolation and search for valleys (16 atoms, 10 bands, 199 irreducible k-points): 2 s on 4 vCPUs (AMD EPYC).", "Together these used 5.1 vCPU-hours."]}}